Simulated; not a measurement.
{"formula": "Cu3Mn2O8", "space_group": "P-1", "property": "band gap and magnetic moments under pressure", "method": {"name": "r²SCAN+U (U = 1.7 eV on Mn), from cells of slightly less and more volume with the shape and atoms relaxed, at 0 K", "program": "dft", "known_error": "In our tests of r²SCAN on nine mostly stiff crystals without moments, the gap's dE/d ln V was on average 1.0 eV from the measured one and its dE/dP 7 meV per GPa, though a soft crystal's error per GPa can be many times that, and those tests say nothing of a magnet's slopes."}, "notes": ["The remaining notes are on the crystal's structure and ground state.", "r²SCAN binds monovalent Cu in oxides too weakly against divalent Cu and the metal, by about 0.1 eV for each Cu atom in our test against measurement. So it makes Cu₂O unstable against CuO and Cu, though the real one is stable.", "r²SCAN+U can choose the wrong magnetic order, or give one to a crystal that really has none."], "caution": "The crystal's structure or ground state is in some doubt; see the notes after the results.", "values": {"gap_slope_with_pressure_meV_per_GPa": -20.3, "gap_slope_with_log_volume_eV": 1.27, "least_direct_gap_slope_with_log_volume_eV": 1.22, "log_moment_slope_with_log_volume": -0.07, "hydrostatic_bulk_modulus_GPa": 62.3}, "structure": {"cell": {"a": 5.045, "b": 5.377, "c": 6.392, "alpha": 68.91, "beta": 87.03, "gamma": 68.23}, "sites": [["Cu", "1a", 0, 0, 0], ["Cu", "2i", 0.2639, 0.21, 0.322], ["Mn", "2i", 0.3681, 0.3395, 0.7794], ["O", "2i", 0.1338, 0.6663, 0.6379], ["O", "2i", 0.2205, 0.2055, 0.0274], ["O", "2i", 0.3165, 0.6391, 0.1719], ["O", "2i", 0.3757, 0.1213, 0.6325]], "relaxed_in": "r²SCAN+U (U = 1.7 eV on Mn)", "starting_structure": "a calculated one from the Open Quantum Materials Database"}, "ground_state": {"method": "r²SCAN+U", "program": "dft", "energy_above_hull_meV_per_atom": 200, "band_gap_eV": 0.74, "magnetic_order": "antiferromagnetic"}, "notes_on_the_results": {"notes": ["With 2% less and more volume (steps of 0.02 in ln V), and the shape and atoms relaxed, in the same magnetic order, the pressure changes by +1.35 and −1.14 GPa, which is a bulk modulus of 62.3 GPa. Each 1% of volume changes a by 0.18%, b by 0.47% and c by 0.19%, and the angles too.", "The r²SCAN+U gap changes by −27 meV when squeezed and by +24 meV when stretched, so dE/d ln V is 1.27 eV and dE/dP is −20.3 meV per GPa.", "The least direct gap changes by −26 meV when squeezed and by +23 meV when stretched, so its dE/d ln V is 1.22 eV and its dE/dP is −19.7 meV per GPa.", "The integral of the spin density's size, which is 0.51 μB per atom, changes by +0.12% when squeezed and by −0.14% when stretched, so d ln m/d ln V is −0.07.", "The remaining notes are on the crystal's structure and ground state.", "The crystal has moments on Cu, which has no U, and in our tests on such compounds the gap in r²SCAN+U was typically a third of HSE06's."]}, "run_times": {"this_property": ["r²SCAN+U relaxation in a fixed cell, 11 runs (26 atoms, 140 k-points, spin-polarised): from 47 s (2 steps) to 92 s (5 steps) on 16 vCPUs (AMD EPYC), summing to 13 min.", "r²SCAN+U single point with band energies, 3 runs (26 atoms, 140 k-points, bands at 73 k-points, spin-polarised): 36 to 47 s each on 16 vCPUs (AMD EPYC), summing to 2.0 min.", "Together these used 4.0 vCPU-hours."]}}